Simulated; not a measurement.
{"formula": "C10H4N4S4", "space_group": "P2_1/c", "property": "relaxed structure and formation energy", "method": {"name": "r²SCAN+rVV10", "program": "dft", "known_error": "On molecular and organic crystals with hydrogen in our tests, none with a Hubbard U, it put 14 formation energies 0.1 eV per atom below their measured enthalpies, and made volumes 5% too small, on average. Its competing phases and elements may have used any of our builds. Put on one zero, their energies agreed within 0.13 meV per atom in nine of ten, but about one magnetic run in fifty ended in another state."}, "notes": ["The hull is built from a list of measured and predicted phases of these elements, in the same method. Most of those were relaxed by a learned potential and then loosely by DFT, which in a few left the potential's cell as it was.", "The cohesive energy is relative to free atoms, and not to free molecules.", "An organic compound can lie far above the hull and still keep, since its bonds change only over high barriers.", "The groups are judged by their atoms' distances, and leave out bonds to metals.", "A label such as C1 counts that element's sites, in the structure's order.", "The formation energy is relative to graphite, H₂ molecules, N₂ molecules and orthorhombic S₈.", "Our list of phases has no other structure of this formula, so none was compared."], "caution": "Some of these results are doubtful; see the notes after them.", "structure": {"cell": {"a": 5.801, "b": 5.751, "c": 17.091, "beta": 101.99}, "sites": [["C", "4e", 0.0775, 0.1693, 0.3136], ["C", "4e", 0.292, 0.2058, 0.2936], ["C", "4e", 0.2982, 0.4976, 0.3774], ["C", "4e", 0.382, 0.6979, 0.4249], ["C", "4e", 0.3905, 0.5211, 0.0096], ["H", "4e", 0.049, 0.5331, 0.2067], ["H", "4e", 0.3656, 0.0989, 0.2526], ["N", "4e", 0.2634, 0.7003, 0.9733], ["N", "4e", 0.4153, 0.1082, 0.8295], ["S", "4e", 0.0277, 0.1262, 0.8804], ["S", "4e", 0.3419, 0.1825, 0.5783]], "relaxed_in": "r²SCAN+rVV10", "before_relaxation": {"source": "a measured one from the Crystallography Open Database", "space_group": "P2_1/c", "cell": {"a": 5.814, "b": 5.81, "c": 17.366, "beta": 101.6}, "sites": [["C", "4e", 0.0809, 0.1812, 0.3144], ["C", "4e", 0.2919, 0.2185, 0.2945], ["C", "4e", 0.2981, 0.5032, 0.3781], ["C", "4e", 0.3821, 0.7032, 0.4255], ["C", "4e", 0.3921, 0.5196, 0.0093], ["H", "4e", 0.0219, 0.563, 0.2055], ["H", "4e", 0.3483, 0.1254, 0.2589], ["N", "4e", 0.262, 0.6982, 0.973], ["N", "4e", 0.4165, 0.097, 0.8306], ["S", "4e", 0.0301, 0.1188, 0.881], ["S", "4e", 0.3419, 0.1816, 0.5769]]}}, "values": {"formation_energy_eV_per_atom": 0.149, "energy_above_hull_meV_per_atom": 258, "cohesive_energy_eV_per_atom": 5.21, "band_gap_eV": 1.67, "gap_is_direct": true, "least_direct_gap_eV": 1.67, "density_g_per_cm3": 1.84, "volume_Å3_per_atom": 12.68, "magnetic_order": "none", "covalent_groups_of_non_metals_per_formula_unit": {"C10H4N4S4": 1}, "dimensions_of_bonding": 0, "is_polar": false, "nearest_neighbours_Å": {"C–H": 1.08, "C–N": 1.32, "C–S": 1.71}, "neighbours": {"C1": "1 H at 1.08 Å, 1 C at 1.37 Å and 1 S at 1.71 Å (C–C–S 110°)", "C2": "1 H at 1.08 Å, 1 N at 1.36 Å and 1 C at 1.37 Å (N–C–C 115°)", "C3, C4 and C5": "1 N at 1.32 to 1.34 Å, 1 C at 1.40 to 1.43 Å (N–C–C 118 to 124°) and 1 S at 1.72 to 1.75 Å", "H1 and H2": "1 C at 1.08 Å", "N1 and N2": "2 C at 1.32 to 1.36 Å (109 to 111° apart)", "S1 and S2": "2 C at 1.71 to 1.75 Å (88 to 89° apart)"}, "lowest_mixture_of_other_formulas": [{"formula": "C", "share_of_atoms": 0.455}, {"formula": "(NH4)2S5", "space_group": "P2_1/c", "share_of_atoms": 0.341, "formation_energy_eV_per_atom": -0.3, "structure_is_from": "the Materials Project"}, {"formula": "N2", "space_group": "P4_2/mnm", "share_of_atoms": 0.136, "formation_energy_eV_per_atom": -0.047, "structure_is_from": "the Materials Project"}, {"formula": "S", "share_of_atoms": 0.068}], "energy_above_that_mixture_meV_per_atom": 258}, "measured": ["Measured at 291 K: a = 5.814 Å, b = 5.810 Å, c = 17.366 Å and β = 101.60° (Tao et al., The Journal of Physical Chemistry C, 2013; COD 1513088). The relaxed volume is 2.9% smaller. In the measured cell, the relaxed fractional coordinates put every atom but H within 0.08 Å of its measured place, and every H within 0.24 Å. A measured place of H is often rough, above all where it was found with X-rays, which hardly see H and put it too near the atom that it is bonded to.", "Measured: optical gap 2.61 eV (powder, diffuse reflectance).", "Measured: volume 13.06 Å³/atom (291 K, diffraction)."], "notes_on_the_results": {"notes": ["DFT reaches this structure both by itself and after a learned potential has taken the relaxation's first steps. No distortion of lower symmetry was looked for, except any that an order of spins or orbitals brings, so the crystal may be unstable against one.", "The strongest bonds, judged by their lengths, form separate C₁₀H₄N₄S₄ groups, and the shortest contact between those is H–N at 2.40 Å. Between atoms other than H it is N–S at 3.44 Å.", "No moments survive from a start with parallel spins.", "The band gap is direct, at the zone-boundary point k = (0.5, 0, 0). Here k is in the reciprocal axes of the conventional cell.", "In our tests on crystals of molecules, so narrow a gap in r²SCAN+rVV10 was typically 25 to 40% narrower than HSE06's, which may itself be too narrow."]}, "run_times": {"relaxation_and_ground_state": ["The learned potential PET-MAD, first guess at the structure, which DFT may not use (44 atoms): 26 s on 4 vCPUs (AMD EPYC).", "r²SCAN+rVV10 single point, 2 runs (44 atoms, 18 k-points, spin-polarised): 15 to 16 s each on 16 vCPUs (Intel Xeon).", "r²SCAN+rVV10 relaxation, 5 runs (44 atoms): from 5 s (18 k-points, 2 steps) to 39 s (80 k-points, 2 steps) on 16 vCPUs, summing to 2.1 min.", "r²SCAN+rVV10 single point with band energies, 3 runs (44 atoms, 18 k-points): from 4 s (bands at 10 k-points) to 15 s (bands at 57 k-points) on 16 vCPUs (AMD EPYC), summing to 26 s.", "Together these used 51 vCPU-minutes."]}}